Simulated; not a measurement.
{"formula": "TaV2AuN", "space_group": "P4/mmm", "property": "electric field gradients and quadrupole couplings", "method": {"name": "r²SCAN", "program": "dft", "known_error": "These runs use the DFT code's usual PAW data, as the ground state did."}, "notes": ["The gradients are for atoms at rest. Vzz is the tensor's principal value of largest size. A coupling is the size of eQVzz/h, for the isotope's tabulated quadrupole moment Q (Stone, IAEA, INDC(NDS)-0833, 2021).", "Spin–orbit coupling is left out, which can move the gradients at and beside Ta and Au. In our tests it moved some heavy elements' by next to nothing, and Bi's in Bi₂Se₃ by over half.", "The gradients are those of the magnetic state, whose order, uneven filling of the orbitals or slight distortion can give a site a gradient or an asymmetry that the structure's symmetry forbids. Where it makes a site's atoms differ, the largest is given. An NQR line leaves out the hyperfine field of that order, which would split it.", "The remaining notes are on the crystal's structure and ground state.", "r²SCAN can give a metal moments that are too large, or that the real one lacks, and can choose the wrong order."], "caution": "Some of these results are doubtful; see the notes after them.", "values": {"sites": {"Ta": {"Vzz_1e21_V_per_m2": -32.8, "asymmetry": 0.16, "isotope": "181Ta", "quadrupole_coupling_size_MHz": 2518, "highest_NQR_line_MHz": 538}, "V": {"Vzz_1e21_V_per_m2": -5.91, "asymmetry": 0.49, "isotope": "51V", "quadrupole_coupling_size_MHz": 7.44, "highest_NQR_line_MHz": 1.55}, "Au": {"Vzz_1e21_V_per_m2": 9.84, "asymmetry": 0.41, "Vzz_axis": "along c", "isotope": "197Au", "quadrupole_coupling_size_MHz": 130, "highest_NQR_line_MHz": 66.9}, "N": {"Vzz_1e21_V_per_m2": -0.66, "asymmetry": 0.42, "isotope": "14N", "quadrupole_coupling_size_MHz": 0.327, "highest_NQR_line_MHz": 0.279}}}, "structure": {"cell": {"a": 4.038, "c": 4.197}, "sites": [["Ta", "1a", 0, 0, 0], ["V", "2e", 0, 0.5, 0.5], ["Au", "1c", 0.5, 0.5, 0], ["N", "1b", 0, 0, 0.5]], "relaxed_in": "r²SCAN", "starting_structure": "a calculated one from the Alexandria database"}, "ground_state": {"method": "r²SCAN", "program": "dft", "energy_above_hull_meV_per_atom": 20, "magnetic_order": "antiferromagnetic"}, "notes_on_the_results": {"notes": ["By Löwdin's projections in the DFT code, Au's d orbitals hold 9.49 electrons, and dxy + dx²−y² − (dxz + dyz)/2 − dz² is −0.03, with z along the axis of Vzz. These counts move charge from anions to cations, so they compare only between sites with like neighbours, and to about 0.03 electron. A positive imbalance makes Vzz more positive, but uneven p orbitals, which aren't counted, often outweigh it.", "The gradient at Au is less sure than the known error says. Those of linear gold(I) were 11 to 38% too small, and those of square-planar gold(III) up to 1.9 mm/s off, most of all where the measured one is near zero.", "At Ta, V and N, a coarser mesh of k-points may change the gradient by up to a quarter, or by 0.04 × 10²¹ V/m² where it is small.", "The remaining notes are on the crystal's structure and ground state.", "In its magnetic order, a distortion strains the crystal by up to 0.7%, which is averaged out in the structure that is given."]}, "run_times": {"this_property": ["r²SCAN single point with electric field gradients (10 atoms, 2,800 k-points, spin-polarised): 3.5 min on 16 vCPUs (Intel Xeon).", "r²SCAN single point with electric field gradients on a coarser k-mesh as a check (10 atoms, 1,408 k-points, spin-polarised): 62 s on 16 vCPUs (Intel Xeon).", "r²SCAN single point (10 atoms, 648 k-points, spin-polarised): 29 s on 16 vCPUs (AMD EPYC).", "Together these used 80 vCPU-minutes."]}}